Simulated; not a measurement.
{"formula": "Ti2Pd5Cu", "space_group": "I4/mmm", "property": "magnetic ground state among collinear orders", "method": {"name": "r²SCAN", "program": "dft", "known_error": "On metals with no moment on V to Ni or in an f shell in our tests, it told rightly whether a magnet has a net moment or is an antiferromagnet in 4 of 7, gave moments to 7 of 18 that have no magnetic order, and made weak magnets' moments several times too large. Its competing phases and elements may have used any of our builds. Put on one zero, their energies agreed within 0.13 meV per atom in nine of ten, but about one magnetic run in fifty ended in another state."}, "notes": ["The moments are spins alone, and a site's is that within a sphere whose radius is about 0.4 of its atom's shortest bond.", "r²SCAN can give a metal moments that are too large, or that the real one lacks, and can choose the wrong order."], "caution": "Some of these results are doubtful; see the notes after them.", "structure": {"cell": {"a": 5.554, "c": 7.528}, "sites": [["Ti", "4c", 0, 0.5, 0], ["Pd", "2a", 0, 0, 0], ["Pd", "8f", 0.25, 0.25, 0.25], ["Cu", "2b", 0, 0, 0.5]], "relaxed_in": "r²SCAN", "starting_structure": "a calculated one from the Alexandria database"}, "values": {"magnetic_order": "antiferromagnetic", "kind_of_order_is_decided_in_this_method": false, "net_moment_μB_per_formula_unit": 0.0, "site_moments_μB": {"Ti": [0.56, -0.56]}, "list_of_orders": [{"order": "parallel spins", "energy_meV_per_magnetic_atom": 0}, {"order": "the ground state's order (spins opposed in all of the Ti–Ti pairs at 3.77 Å and all at 3.92 Å)", "energy_meV_per_magnetic_atom": 0.5}, {"order": "spins opposed in none of the Ti–Ti pairs at 3.77 Å and 1/4 at 3.92 Å", "energy_meV_per_magnetic_atom": 11.4}, {"order": "spins opposed in none of the Ti–Ti pairs at 3.77 Å and half at 3.92 Å", "energy_meV_per_magnetic_atom": 15.5}]}, "ground_state": {"method": "r²SCAN", "program": "dft", "energy_above_hull_meV_per_atom": 73}, "notes_on_the_results": {"notes": ["By their coarse meshes of k-points, the list's energies can be several meV off.", "The magnetic order is undecided, since the lowest states are too close to rank with confidence. One of them has a net moment of 1.2 μB per formula unit, and the values are for another. Spins are opposed in all of the Ti–Ti pairs at 3.76 Å and in all at 3.93 Å. The spins form alternating (101) layers, 2.2 Å apart.", "This is the lowest state found from eight collinear starts. The list's distances and energies, per Ti, are from rougher runs with fewer k-points, on the structure relaxed from parallel spins. With the two compared states relaxed and with the full k-points, this state lies 2.7 meV per Ti below parallel spins. The list leaves out further states, from +21 up."]}}